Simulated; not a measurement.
{"material": "amorphous Al₈₀Zr₂₀ oxide", "family": "silicate glasses and oxynitrides", "design": {"base": "Al", "second": "Zr", "second_percent": 20, "third": null, "third_percent": 0, "fourth": null, "fourth_percent": 0, "nitrogen": 0}, "nominal_atomic_percent": {"Al": 30.77, "O": 61.54, "Zr": 7.69}, "method": "One cell of this glass, which learned potentials quenched from the melt and DFT then relaxed. One cell's values scatter about the glass's. Springs kept the hot anions from pairing. So fast a quench leaves more disorder than a real glass has, and the composition may really crystallise or unmix. VASP then calculated the cells in r²SCAN+rVV10 at one k-point, without spin. A cell counts as relaxed if no force is over 0.15 eV/Å. A learned potential proposes how the ions follow a strain or a field, and directions in which it slides are pinned. That can leave one cell's modulus a fifth too high. The moduli are Voigt's averages, an upper bound. Neighbours are counted within 1.32 times the cation's usual distance to its three nearest anions, and their means are over the cations. The mean bond length averages each kind of bond's median. The formation energy is from the elements' crystals and molecules, whose runs had their own cutoff and k-meshes, with no correction. The electrons' responses are plain r²SCAN's. The spectrum is of independent electrons on a finer mesh, with the empty bands raised by HSE06's shift. Tauc's line is fitted where α is 30,000 to 200,000 per cm, and no gap is given where it ends well below the cells' lowest transitions. The index is at 633 nm, from ε∞ in a finite field, with that spectrum's dispersion.", "check_against_measurements": {"summary": "Against measurements on dense films and bulk glasses of oxides and oxynitrides, this method's mean error, and its root-mean-square error in a change, were: density 1% low and 5% (45 cases); Young's modulus 18% low and 21% (29 cases); index 1% high and 3% (34 cases); dielectric constant κ 3% low and 37% (76 cases); Tauc gap 13% low and 23% (31 cases, and 1 with no value). Over amorphous materials of all sorts, they were 1% high and 2% for 50 bond lengths, and 1% high and 13% for 53 coordination numbers. No formation energy or thermal conductivity was compared.", "properties": {"density": {"bar": "met", "least_change_taken_as_resolved": "12%"}, "Young's modulus": {"bar": "missed, with an error in a change of 21% (23% among films), against a bar of 11% and 64% for predicting no change", "least_change_taken_as_resolved": "26%"}, "refractive index": {"bar": "missed, with an error in a change of 4.1% among films, against a bar of 3.5% and 19% for predicting no change", "least_change_taken_as_resolved": "7%"}, "dielectric constant κ": {"bar": "missed, with an error in a change of 37% (45% among films), against a bar of 15% and 90% for predicting no change", "least_change_taken_as_resolved": "57%"}, "Tauc gap": {"bar": "missed, with an error in a change of 23%, against a bar of 9% and 39% for predicting no change", "least_change_taken_as_resolved": "26%"}, "mean bond length": {"bar": "missed, with an error in a change of 2.7% among films, against a bar of 2% and 22% for predicting no change", "least_change_taken_as_resolved": "4%"}, "mean coordination number": {"bar": "missed, with an error in a change of 13% (15% among films), against a bar of 10% and 69% for predicting no change", "least_change_taken_as_resolved": "17%"}}}, "atoms_in_the_cell": {"Al": 30, "O": 61, "Zr": 8}, "density_g_per_cm3": 3.969, "youngs_modulus_gpa": 180.989, "mean_coordination": 5.342, "mean_bond_length_angstrom": 1.915, "formation_energy_ev_per_atom": -3.336, "static_dielectric_constant": 13.73, "refractive_index": 1.835, "tauc_gap_ev": 5.453, "bulk_modulus_gpa": 149.417, "shear_modulus_gpa": 69.712, "electronic_dielectric_constant": 3.297, "hse06_gap_between_levels_at_gamma_ev": 5.249, "failures": [], "structure_from_the_learned_potential": {"cubic_cell_side_angstrom": 10.191, "positions_angstrom": {"Al": [[1.991, 0.035, 5.056], [1.449, 5.35, 4.567], [4.029, 6.715, 9.207], [0.908, 1.514, 7.035], [1.129, 7.719, 2.946], [7.648, 0.35, 3.826], [0.493, 4.296, 7.43], [3.38, 10.18, 0.462], [5.108, 6.737, 6.776], [0.065, 2.218, 4.363], [1.728, 7.361, 7.014], [5.342, 8.104, 1.126], [0.817, 10.176, 2.098], [5.55, 3.77, 1.463], [5.085, 9.711, 8.571], [3.214, 2.083, 8.063], [4.773, 4.098, 4.415], [9.302, 9.24, 6.179], [9.699, 2.748, 1.015], [9.099, 5.397, 3.012], [8.702, 6.542, 6.967], [7.573, 8.402, 9.028], [4.656, 0.984, 2.812], [8.494, 8.19, 1.462], [6.745, 0.652, 1.073], [2.632, 3.978, 10.125], [0.483, 9.368, 9.387], [6.644, 8.905, 6.369], [1.071, 6.552, 10.032], [3.672, 8.351, 4.648]], "O": [[3.75, 0.659, 9.034], [7.28, 7.038, 6.056], [0.279, 0.267, 5.768], [9.296, 3.131, 9.402], [1.649, 2.969, 8.077], [8.295, 1.544, 0.669], [1.576, 9.893, 0.488], [4.767, 6.443, 0.657], [5.236, 8.053, 5.45], [0.471, 3.907, 3.826], [0.253, 6.367, 3.691], [0.153, 0.631, 8.389], [7.285, 2.624, 7.655], [3.091, 1.194, 1.826], [5.963, 8.192, 7.994], [10.112, 2.789, 6.23], [6.961, 7.978, 0.483], [8.101, 9.483, 7.506], [3.971, 3.151, 9.361], [8.522, 1.847, 4.362], [1.631, 9.391, 3.45], [1.737, 1.714, 4.358], [9.007, 9.173, 9.918], [3.486, 7.075, 7.512], [1.291, 3.364, 0.888], [5.796, 2.045, 1.718], [7.632, 9.796, 2.242], [5.989, 0.721, 4.053], [3.693, 4.063, 1.459], [5.096, 5.548, 5.398], [6.553, 4.156, 0.024], [4.144, 2.501, 3.792], [5.021, 7.564, 2.898], [9.6, 6.644, 0.664], [2.616, 1.034, 6.645], [4.176, 8.566, 9.836], [6.083, 3.111, 5.247], [8.934, 4.264, 1.631], [5.558, 0.136, 6.894], [1.395, 5.528, 6.343], [5.573, 4.858, 2.944], [7.921, 9.317, 5.049], [10.013, 7.67, 6.53], [7.983, 4.927, 4.364], [7.962, 6.859, 2.72], [8.921, 4.814, 6.96], [4.388, 2.85, 6.984], [0.291, 5.32, 8.91], [1.236, 7.893, 8.78], [8.129, 6.748, 8.609], [2.334, 8.618, 5.874], [3.752, 10.136, 4.374], [0.208, 1.637, 2.368], [1.932, 6.965, 1.481], [5.011, 9.878, 1.507], [10.001, 8.72, 2.183], [5.33, 5.639, 8.195], [2.668, 7.047, 3.915], [2.956, 4.612, 3.872], [6.545, 0.234, 9.486], [2.633, 5.65, 9.633]], "Zr": [[2.261, 2.862, 2.746], [8.648, 5.137, 9.859], [8.37, 1.287, 8.878], [5.653, 3.734, 8.401], [3.629, 6.052, 2.298], [7.975, 3.403, 5.701], [4.757, 1.391, 5.583], [6.526, 6.568, 4.113]]}}, "structure_relaxed_by_dft": {"cubic_cell_side_angstrom": 10.171, "positions_angstrom": {"Al": [[2.006, 0.022, 5.047], [1.454, 5.362, 4.559], [4.028, 6.695, 9.197], [0.915, 1.502, 7.032], [1.106, 7.703, 2.941], [7.645, 0.346, 3.812], [0.492, 4.281, 7.425], [3.374, 10.153, 0.463], [5.082, 6.731, 6.763], [0.08, 2.208, 4.36], [1.735, 7.349, 6.989], [5.324, 8.089, 1.138], [0.85, 10.165, 2.099], [5.531, 3.771, 1.446], [5.077, 9.692, 8.553], [3.224, 2.077, 8.053], [4.761, 4.099, 4.4], [9.29, 9.214, 6.162], [9.668, 2.74, 1.022], [9.062, 5.393, 3.01], [8.692, 6.52, 6.95], [7.557, 8.383, 9.01], [4.644, 0.982, 2.811], [8.483, 8.187, 1.451], [6.728, 0.655, 1.073], [2.605, 3.945, 10.07], [0.477, 9.344, 9.365], [6.63, 8.887, 6.356], [1.066, 6.541, 10.008], [3.684, 8.321, 4.557]], "O": [[3.748, 0.656, 9.018], [7.267, 7.024, 6.052], [0.289, 0.259, 5.756], [9.268, 3.127, 9.38], [1.662, 2.972, 8.107], [8.282, 1.537, 0.676], [1.572, 9.867, 0.481], [4.772, 6.422, 0.669], [5.228, 8.041, 5.432], [0.468, 3.9, 3.83], [0.231, 6.355, 3.684], [0.155, 0.626, 8.377], [7.275, 2.59, 7.616], [3.07, 1.178, 1.828], [5.95, 8.177, 7.981], [10.117, 2.782, 6.235], [6.94, 7.966, 0.483], [8.094, 9.45, 7.492], [3.992, 3.146, 9.346], [8.52, 1.829, 4.367], [1.681, 9.349, 3.43], [1.747, 1.695, 4.349], [8.987, 9.149, 9.909], [3.474, 7.06, 7.51], [1.274, 3.357, 0.887], [5.78, 2.049, 1.709], [7.606, 9.77, 2.235], [5.997, 0.746, 4.041], [3.675, 4.042, 1.444], [5.068, 5.548, 5.381], [6.542, 4.151, 0.013], [4.141, 2.503, 3.778], [4.931, 7.588, 2.92], [9.582, 6.641, 0.673], [2.615, 1.032, 6.641], [4.164, 8.544, 9.823], [6.071, 3.13, 5.247], [8.904, 4.258, 1.636], [5.558, 0.138, 6.879], [1.393, 5.515, 6.34], [5.55, 4.861, 2.927], [7.91, 9.294, 5.035], [10.002, 7.647, 6.51], [7.952, 4.935, 4.361], [7.927, 6.862, 2.711], [8.896, 4.792, 6.955], [4.372, 2.857, 6.961], [0.288, 5.307, 8.903], [1.229, 7.879, 8.75], [8.124, 6.736, 8.592], [2.359, 8.588, 5.836], [3.77, 10.126, 4.353], [0.21, 1.634, 2.373], [1.916, 6.97, 1.471], [5.001, 9.863, 1.503], [9.974, 8.732, 2.208], [5.327, 5.64, 8.184], [2.629, 6.982, 3.92], [2.946, 4.587, 3.868], [6.531, 0.241, 9.468], [2.632, 5.634, 9.63]], "Zr": [[2.248, 2.863, 2.738], [8.623, 5.131, 9.849], [8.354, 1.292, 8.858], [5.657, 3.733, 8.362], [3.589, 6.025, 2.277], [7.972, 3.391, 5.676], [4.754, 1.394, 5.57], [6.505, 6.572, 4.117]]}}, "run_times": ["melt and quench on the learned potential PET-MAD-S 1.6, 3 runs (99 atoms): 5,628 to 5,799 s each on 4 vCPUs (Intel Xeon).", "r²SCAN+rVV10 relaxation in VASP, 6 runs (96 to 99 atoms): 187 to 523 s each on 16 vCPUs (AMD EPYC).", "r²SCAN response to a field in VASP, 4 runs (96 to 99 atoms): 640 to 1,398 s each on 16 vCPUs (AMD EPYC, Intel Xeon).", "r²SCAN+rVV10 force constants in VASP, 4 runs (96 to 99 atoms): 363 to 1,020 s each on 16 vCPUs (AMD EPYC, Intel Xeon).", "r²SCAN+rVV10 elastic constants in VASP, 6 runs (96 to 99 atoms): 525 to 881 s each on 16 vCPUs (AMD EPYC, Intel Xeon).", "HSE06 levels in VASP, 4 runs (96 to 99 atoms): 138 to 170 s each on 16 vCPUs (AMD EPYC).", "r²SCAN optical spectrum in VASP, 4 runs (96 to 99 atoms): 312 to 599 s each on 16 vCPUs (AMD EPYC).", "melt and quench on the learned potential PET-MAD-S 1.6 (with VASP's single points, to correct its pressure), 3 runs (96 atoms): 6,686 to 6,760 s each on 4 vCPUs (AMD EPYC)."]}